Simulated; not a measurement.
{"formula": "CaZnP14", "space_group": "Pnma", "property": "orbital make-up of the electronic states", "method": {"name": "r²SCAN, with Löwdin's projections of the states", "program": "our DFT code", "known_error": "In our tests on 61 crystals, our DFT code and VASP agreed within 0.05 eV on a centre and 1 point on a share nine times in ten, but another choice of orbitals often changes a share by 10 to 60% of itself, and typically moves a centre by 0.1 eV, or by 0.3 for an early metal's d and 0.7 for a metal's p."}, "notes": ["Our DFT code projects the states on free atoms' orbitals, made orthogonal by Löwdin's method, and our own script averages over energy, so counts and shares are approximate.", "A shell's centre is the mean energy of the middle 80% of its filled states, over all its element's atoms, and its marks are the means around their 10% and 90% points. Its count includes its share of the bonds, so a formally empty shell has one too.", "In our tests against measurement (in arXiv:1505.05245 and arXiv:2007.11150), r²SCAN put the d states of Zn and Cd 1.6 to 3.2 eV too high.", "Energies are from the valence-band top, and states are counted down to −17 eV. A shell may have gaps between its marks, so its centre is a mean and needn't be a level. Weight in a distant band can pull a mark far out, and the centre too.", "The shares of the highest filled and the lowest empty state are means over any states that are degenerate with them. Those within 0.3 eV can differ, since a flatter band nearby can outweigh that state.", "The rest of the states lies in shells that aren't named, such as most elements' outer s, or in no orbital, as between the atoms. Most metals' empty p shells aren't projected on, so their neighbours' counts and shares take in part of that weight.", "The empty d shell of Ca is projected on for the shares, and not for the counts.", "The d shell of Ca is wide enough to take in part of the neighbours' states, so its weight in the filled states can be too high.", "The remaining notes are on the crystal's structure and ground state.", "The gap in r²SCAN is typically 20 to 30% too narrow, by our tests."], "values": {"filled_shells": {"Zn 3d": {"electrons_per_atom": 10.0, "centre_eV": -6.7, "lower_mark_eV": -7.1, "upper_mark_eV": -6.2}, "P 3p": {"electrons_per_atom": 3.5, "centre_eV": -3.85, "lower_mark_eV": -9.8, "upper_mark_eV": -0.9}}, "shares_within_0.3_eV_of_the_valence_band_top_percent": {"P 3p": 83, "Ca 3d": 5, "Zn 3d": 1, "the rest": 12}, "shares_within_0.3_eV_of_the_conduction_band_bottom_percent": {"P 3p": 67, "Ca 3d": 5, "the rest": 28}, "shares_of_the_highest_filled_state_percent": {"P 3p": 82, "Ca 3d": 5, "the rest": 13}, "shares_of_the_lowest_empty_state_percent": {"P 3p": 66, "Ca 3d": 6, "the rest": 29}}, "structure": {"cell": {"a": 12.753, "b": 9.818, "c": 10.457}, "sites": [["Ca", "4c", 0.1836, 0.25, 0.0527], ["Zn", "4c", 0.3204, 0.25, 0.4922], ["P", "4c", 0.0533, 0.25, 0.7227], ["P", "4c", 0.1813, 0.25, 0.3392], ["P", "4c", 0.4095, 0.25, 0.9003], ["P", "4c", 0.4726, 0.25, 0.3521], ["P", "8d", 0.0223, 0.0788, 0.8534], ["P", "8d", 0.062, 0.5847, 0.7161], ["P", "8d", 0.0835, 0.0825, 0.4135], ["P", "8d", 0.1478, 0.5533, 0.1236], ["P", "8d", 0.1833, 0.5786, 0.3276]], "relaxed_in": "r²SCAN", "starting_structure": "a guess, made by putting other elements into another crystal's structure, and relaxing or resizing it with learned potentials"}, "ground_state": {"method": "r²SCAN", "program": "our DFT code", "energy_above_hull_meV_per_atom": 4, "magnetic_order": "none"}, "run_times": {"this_property": ["Our DFT code, r²SCAN single point with density of states, 2 runs (64 atoms, 3×3×3 k-mesh, 180-point k-mesh for the density of states): 3.6 to 4.2 min each on 16 vCPUs (AMD EPYC).", "Of these, the runs added for the analysis of the shells (methods run: r²SCAN) used 58 vCPU-minutes.", "Of these, the runs added for the analysis of the band edges (methods run: r²SCAN) used 68 vCPU-minutes.", "A calculation may also rest on runs that weren't added for it."]}}